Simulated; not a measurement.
{"formula": "LiMnCrO4", "space_group": "Imma", "property": "magnetic ground state among collinear orders", "method": {"name": "r²SCAN+U (U = 1.7 eV on Mn and 1 eV on Cr)", "program": "dft", "known_error": "On oxides and halides with a U in our tests, it told rightly whether a magnet has a net moment or is an antiferromagnet in 158 of 184, missed measured ordered moments by 0.3 μB on average, and gave an order to 10 of 11 that really have none. Its competing phases and elements may have used any of our builds. Put on one zero, their energies agreed within 0.13 meV per atom in nine of ten, but about one magnetic run in fifty ended in another state."}, "notes": ["The moments are spins alone, and a site's is that within a sphere whose radius is about 0.4 of its atom's shortest bond.", "A label such as O1 counts that element's sites, in the structure's order.", "In our tests on oxides, the gap in r²SCAN with a U missed measured ones by 0.5 eV on average, and was about as often too wide as too narrow."], "caution": "Some of these results are doubtful; see the notes after them.", "values": {"magnetic_order": "antiferromagnetic", "kind_of_order_is_decided_in_this_method": true, "net_moment_μB_per_formula_unit": 0.0, "site_moments_μB": {"Mn": [2.67, -2.67], "Cr": [2.39, -2.39], "O1": [0.03, -0.03]}, "list_of_orders": [{"order": "the ground state's order (spins opposed in none of the Mn–Mn pairs at 2.87 Å, half of the Cr–Mn pairs at 2.90 Å, all of the Cr–Cr pairs at 2.93 Å and none at 5.01 Å)", "energy_meV_per_magnetic_atom": -1.0}, {"order": "parallel spins", "energy_meV_per_magnetic_atom": 0}, {"order": "spins opposed in none of the Mn–Mn pairs at 2.87 Å, 1/4 of the Cr–Mn pairs at 2.90 Å, half of the Cr–Cr pairs at 2.93 Å and half at 5.01 Å", "energy_meV_per_magnetic_atom": 0.0}, {"order": "spins opposed in all of the Mn–Mn pairs at 2.87 Å, half of the Cr–Mn pairs at 2.90 Å, all of the Cr–Cr pairs at 2.93 Å and none at 5.01 Å", "energy_meV_per_magnetic_atom": 3.4}, {"order": "Cr opposed to Mn (spins opposed in none of the Mn–Mn pairs at 2.87 Å, all of the Cr–Mn pairs at 2.90 Å, none of the Cr–Cr pairs at 2.93 Å and none at 5.01 Å)", "energy_meV_per_magnetic_atom": 22}]}, "structure": {"cell": {"a": 5.752, "b": 5.827, "c": 8.206}, "sites": [["Li", "4e", 0, 0.25, 0.6173], ["Mn", "4c", 0.25, 0.25, 0.25], ["Cr", "4a", 0, 0, 0], ["O", "8h", 0, 0.0307, 0.242], ["O", "8i", 0.2305, 0.25, 0.0193]], "relaxed_in": "r²SCAN+U (U = 1.7 eV on Mn and 1 eV on Cr)", "starting_structure": "a calculated one from the Alexandria database"}, "ground_state": {"method": "r²SCAN+U", "program": "dft", "energy_above_hull_meV_per_atom": 0}, "notes_on_the_results": {"notes": ["By their coarse meshes of k-points, the list's energies can be several meV off.", "Spins are parallel out to 2.88 Å, and opposed in half of the Cr–Mn pairs at 2.90 Å and in all of the Cr–Cr pairs at 2.91 Å. The spins form (010) layers 1.5 Å apart, two up and two down.", "This is the lowest state found from 13 collinear starts. The list's distances and energies, per Mn or Cr atom, are from rougher runs with fewer k-points, on the structure relaxed from parallel spins. With the two compared states relaxed and with the full k-points, this state lies 3.8 meV per Mn or Cr atom below parallel spins. The list leaves out further states, from +1.6 up.", "By our own fit to the orders' energies, the couplings compete. So a non-collinear order, which this search leaves out, may be lower."]}}